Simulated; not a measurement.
{"formula": "IrBe2", "space_group": "Cmcm", "property": "orbital make-up of the electronic states", "method": {"name": "r²SCAN, with Löwdin's projections of the states", "program": "our DFT code", "known_error": "In our tests on 61 crystals, our DFT code and VASP agreed within 0.05 eV on a centre and 1 point on a share nine times in ten, but another choice of orbitals often changes a share by 10 to 60% of itself, and typically moves a centre by 0.1 eV, or by 0.3 for an early metal's d and 0.7 for a metal's p."}, "notes": ["Our DFT code projects the states on free atoms' orbitals, made orthogonal by Löwdin's method, and our own script averages over energy, so counts and shares are approximate.", "A shell's centre is the mean energy of the middle 80% of its filled states, over all its element's atoms, and its marks are the means around their 10% and 90% points. Its count includes its share of the bonds, so a formally empty shell has one too.", "Energies are from the Fermi level, and states are counted down to −12 eV. A shell may have gaps between its marks, so its centre is a mean and needn't be a level. Weight in a distant band can pull a mark far out, and the centre too.", "Densities of states are of both spins, and are converged to about 5%, except beside narrow peaks and in dips. Those at the Fermi level are averaged over about 0.1 eV, so beside a steep edge they take in its tail.", "These states are calculated without spin–orbit coupling, which would split Ir 5d."], "caution": "Some of these results are doubtful; see the notes after them.", "values": {"filled_shells": {"Ir 5d": {"electrons_per_atom": 8.0, "centre_eV": -3.28, "lower_mark_eV": -5.9, "upper_mark_eV": -1.2}}, "states_at_the_fermi_level_per_eV_per_atom": 0.18, "mean_states_per_eV_per_atom_in_ranges_from_the_fermi_level": {"−1.5 to 0 eV": 0.4, "−0.3 to 0 eV": 0.19, "0 to 0.3 eV": 0.18, "0 to 1.5 eV": 0.14}, "shares_at_the_fermi_level_percent": {"Ir 5d": 42, "the rest": 58}, "states_at_the_fermi_level_per_eV_per_atom_of_its_element": {"Ir 5d": 0.23}}, "structure": {"cell": {"a": 2.832, "b": 11.689, "c": 3.644}, "sites": [["Ir", "4c", 0, 0.102, 0.25], ["Be", "4c", 0, 0.435, 0.25], ["Be", "4c", 0, 0.7641, 0.25]], "relaxed_in": "r²SCAN", "starting_structure": "a calculated one from the Open Quantum Materials Database"}, "ground_state": {"method": "r²SCAN", "program": "our DFT code", "energy_above_hull_meV_per_atom": 0, "magnetic_order": "none"}, "notes_on_the_results": {"notes": ["Within 1.5 eV of the Fermi level the density of states, per eV and atom and averaged over about 0.1 eV, is highest (0.78) at the lower end of that range. Within 1.5 eV of the Fermi level it is lowest (0.070) at the upper end of that range.", "The rest of the states lies in shells that aren't named, such as most elements' outer s, or in no orbital, as between the atoms. At the Fermi level it is so large that the named shells are a poor description. Most metals' empty p shells aren't projected on, so their neighbours' counts and shares take in part of that weight."]}, "run_times": {"this_property": ["Our DFT code, r²SCAN single point with density of states (6 atoms, 1,690 k-points, 10,368-point k-mesh for the density of states): 33 s on 16 vCPUs (Intel Xeon)."]}}